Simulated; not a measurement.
{"formula": "Na3MnIn3Cl8", "space_group": "R-3m", "property": "band gap", "method": {"name": "HSE06, without phonons or spin–orbit coupling", "program": "dft", "known_error": "We have no test on such magnets, and in our tests on 44 magnetic insulators of 3d metals HSE06 missed the measured gap by 0.7 eV on average."}, "notes": ["Whether the gap is direct is judged in the zone of the magnetic cell, which is twice as large as the crystal's primitive cell and folds its bands.", "Excitations within a partly filled d shell can absorb light far below this gap.", "HSE06 with spin–orbit coupling isn't set up here for magnets.", "Spin–orbit coupling, which is left out, may change this gap.", "The remaining notes are on the crystal's structure and ground state.", "r²SCAN+U+rVV10 can choose the wrong magnetic order, or give one to a crystal that really has none."], "caution": "The crystal's structure or ground state is in some doubt; see the notes after the results.", "values": {"band_gap_eV": 3.07, "gap_type": "indirect, but nearly direct", "least_direct_gap_eV": 3.08, "band_gap_with_spin_orbit_eV": null, "sizes_of_the_largest_moments_within_atomic_spheres_μB": {"Mn": 4.52}}, "structure": {"cell": {"a": 7.92, "c": 22.274}, "sites": [["Na", "9d", 0.5, 0, 0.5], ["Mn", "3b", 0, 0, 0.5], ["In", "9e", 0.5, 0, 0], ["Cl", "6c", 0, 0, 0.2359], ["Cl", "18h", 0.154, 0.846, 0.5655]], "relaxed_in": "r²SCAN+U+rVV10 (U = 1.7 eV on Mn)", "starting_structure": "a calculated one from the Alexandria database"}, "ground_state": {"method": "r²SCAN+U+rVV10", "program": "dft", "energy_above_hull_meV_per_atom": 51, "band_gap_eV": 2.55, "magnetic_order": "antiferromagnetic", "kind_of_order_is_decided_in_this_method": false}, "notes_on_the_results": {"notes": ["The remaining notes are on the crystal's structure and ground state.", "The magnetic order is undecided, since the lowest states are too close to rank with confidence. The spins lie 7.9 Å or more apart and hardly couple, so they would be paramagnetic at all but the lowest temperatures."]}, "run_times": {"this_property": ["HSE06 single point with band energies (30 atoms, 12 k-points, bands at 7 k-points, spin-polarised): 2.4 min on 32 vCPUs (Intel Xeon)."]}}